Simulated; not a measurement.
{"formula": "Li2O2", "space_group": "P6_3/mmc", "property": "elastic stiffness", "method": {"name": "r²SCAN, from the stresses under strains of about 1% with the atoms relaxed, at 0 K", "program": "dft", "known_error": "In our tests of r²SCAN on semiconductors and insulators without moments, the bulk modulus was typically 6% from the measured one (167 crystals), and the shear modulus 4%, mostly too high (57)."}, "notes": ["The constants are the independent ones, in Voigt's notation, with x along a and y in the plane of a and b.", "The first three moduli are a polycrystal's, as Hill's means of Reuss's and Voigt's bounds, and they give the sound speeds and the Debye temperature. The hydrostatic bulk modulus is a single crystal's, in the limit of zero pressure. The minimum conductivity is Cahill's estimate of what vibrations alone would carry in the same solid fully disordered, at high temperature, and isn't the crystal's.", "An elastically stable crystal can still have unstable vibrations.", "The remaining notes are on the crystal's structure and ground state.", "The gap in r²SCAN is typically 20 to 30% too narrow, by our tests."], "values": {"bulk_modulus_GPa": 81.1, "shear_modulus_GPa": 57.3, "young_modulus_GPa": 139, "poisson_ratio": 0.21, "elastically_stable": true, "elastic_constants_GPa": {"C11": 181, "C12": 60.0, "C13": 13.4, "C33": 196, "C44": 41.4}, "density_g_per_cm3": 2.39, "hydrostatic_bulk_modulus_GPa": 81.0, "bulk_modulus_bounds_GPa": [81.0, 81.3], "shear_modulus_bounds_GPa": [54.6, 60.1], "universal_anisotropy_index": 0.51, "bulk_over_shear_modulus": 1.42, "young_moduli_along_x_y_z_GPa": [161, 161, 194], "linear_compressibilities_along_x_y_z_per_TPa": [3.89, 3.89, 4.58], "longitudinal_sound_speed_km_per_s": 8.12, "transverse_sound_speed_km_per_s": 4.9, "mean_sound_speed_km_per_s": 5.41, "debye_temperature_K": 807, "minimum_lattice_thermal_conductivity_W_per_m_K": 2.5}, "measured": ["Measured: bulk modulus 94.77 GPa (powder, synchrotron XRD in a diamond anvil cell to 57 GPa).", "Measured: density 2.31 g/cm³.", "Measured: density 2.26 g/cm³.", "Measured: density 2.31 g/cm³ (hexagonal, 298 K)."], "structure": {"cell": {"a": 3.112, "c": 7.595}, "sites": [["Li", "2a", 0, 0, 0], ["Li", "2c", "1/3", "2/3", 0.25], ["O", "4f", "1/3", "2/3", 0.6494]], "relaxed_in": "r²SCAN", "starting_structure": "a calculated one from the Materials Project"}, "ground_state": {"method": "r²SCAN", "program": "dft", "energy_above_hull_meV_per_atom": 0, "magnetic_order": "none"}, "run_times": {"this_property": ["r²SCAN relaxation in a fixed cell for the elastic constants, 2 runs (8 atoms, 324 k-points, 4 steps): 4 to 5 s each on 4 vCPUs (AMD EPYC).", "r²SCAN relaxation in a fixed cell for the elastic constants, 2 runs (8 atoms, 324 k-points, 3 steps): 3 to 5 s each on 16 vCPUs (AMD EPYC).", "Together these used 2.7 vCPU-minutes."]}}